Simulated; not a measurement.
{"formula": "MgIn4Sn4", "space_group": "I4/mmm", "property": "Mössbauer parameters", "of": {"nucleus": "119Sn"}, "method": {"name": "r²SCAN", "program": "dft", "known_error": "In our tests its isomer shifts missed 27 measured ones by 0.12 mm/s on average, and its splittings were typically a quarter off, and too large for tin(II)."}, "notes": ["The parameters are for atoms at rest. Velocities are for the γ ray of 23.87 keV. The splitting has the sign of eQVzz, for the excited level's tabulated quadrupole moment Q of −132 mb (Stone, IAEA, INDC(NDS)-0833, 2021).", "The isomer shift is against CaSnO₃ or SnO₂, from the density at the nucleus by a straight line that is fitted to the measured shifts of 27 sites. How well it ranks similar crystals hasn't been tested.", "Spin–orbit coupling is left out, which can move the gradients at and beside In and Sn. In our tests it moved some heavy elements' by next to nothing, and Bi's in Bi₂Se₃ by over half.", "The remaining notes are on the crystal's structure and ground state.", "r²SCAN puts grey tin, the reference for Sn, about 0.1 eV per atom too far below white tin, the metal (against the real difference in Mehl et al., arXiv:2010.07168). So a metal's formation energy can be about 0.1 eV too high for each Sn atom, as our fit to measured intermetallics also finds, with a wide scatter. That changes its energy above the hull only where elemental Sn is a competing phase."], "structure": {"cell": {"a": 10.344, "c": 4.401}, "sites": [["Mg", "2a", 0, 0, 0], ["In", "8i", 0.3296, 0, 0], ["Sn", "8h", 0.341, 0.341, 0]], "relaxed_in": "r²SCAN", "starting_structure": "a calculated one from the Alexandria database"}, "values": {"sites": {"Sn": {"isomer_shift_mm_per_s": 2.79, "quadrupole_splitting_mm_per_s": 0.39, "Vzz_1e21_V_per_m2": -4.66, "asymmetry": 0.14, "Vzz_axis": "along c"}}}, "ground_state": {"method": "r²SCAN", "program": "dft", "energy_above_hull_meV_per_atom": 118, "magnetic_order": "none"}, "notes_on_the_results": {"notes": ["At Sn, a coarser mesh of k-points changes the quadrupole splitting by 0.02 mm/s.", "By Löwdin's projections, Sn's valence shell holds 1.64 s and 2.49 p electrons, of which the p orbital along the axis of Vzz holds 0.89 electrons, and the two across it 0.80 each on average. These counts move charge from anions to cations, so they compare only between sites with like neighbours, and to about 0.03 electron. In our tests an imbalance of under 0.2 electron followed the gradient poorly. In a few test crystals an s electron was worth about +3.6 mm/s of shift, and a p electron −0.4."]}, "run_times": {"this_property": ["r²SCAN single point with electric field gradients, 2 runs (9 atoms): 10 s (1,029 k-points) and 18 s (2,187 k-points) on 16 vCPUs (AMD EPYC).", "r²SCAN single point (9 atoms, 375 k-points): 20 s on 4 vCPUs (AMD EPYC).", "Together these used 8.8 vCPU-minutes."]}}